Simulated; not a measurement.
{"formula": "RaLu2F8", "space_group": "C2/m", "property": "band gap", "method": {"name": "HSE06, without phonons or spin–orbit coupling, but for the values that name the coupling", "program": "dft"}, "notes": ["The change that spin–orbit coupling makes to the gap is from HSE06 made self-consistent with it.", "Coordinates of k are in the reciprocal axes of the conventional cell.", "The remaining notes are on the crystal's structure and ground state.", "Nearly all the compounds of Ra from which the hull is built are copies of like elements' compounds, so a missing competing phase is likelier than usual.", "r²SCAN puts Lu's filled 4f levels above fluorine's 2p band, so a fluoride's gap can be too narrow in r²SCAN. In our tests two Lu fluorides' gaps lay 1.2 to 1.3 eV under those with Y in place of Lu, against 0.2 to 0.3 in HSE06."], "values": {"band_gap_eV": 9.2, "gap_type": "indirect", "valence_top_at": "zone-boundary point k = (0, 1, 0)", "conduction_bottom_at": "Γ", "least_direct_gap_eV": 9.35, "least_direct_gap_at": "Γ", "band_gap_with_spin_orbit_eV": 9.17, "least_direct_gap_with_spin_orbit_eV": 9.33}, "structure": {"cell": {"a": 6.912, "b": 10.515, "c": 4.259, "beta": 98.4}, "sites": [["Ra", "2a", 0, 0, 0], ["Lu", "4h", 0, 0.3253, 0.5], ["F", "4g", 0, 0.2673, 0], ["F", "4i", 0.4003, 0, 0.2328], ["F", "8j", 0.1873, 0.1432, 0.5564]], "relaxed_in": "r²SCAN", "starting_structure": "a guess, made by putting other elements into another crystal's structure, with its cell estimated from like compounds, by learned potentials and a fit to DFT's volumes"}, "ground_state": {"method": "r²SCAN", "program": "dft", "energy_above_hull_meV_per_atom": 0, "band_gap_eV": 7.41, "band_gap_with_spin_orbit_eV": 6.98, "magnetic_order": "none"}, "notes_on_the_results": {"on_the_method": {"known_error": "In our tests on 19 halides to which it gave over 6 eV, HSE06 was 2 eV narrower than the measured gap on average."}}, "run_times": {"this_property": ["HSE06 single point with band energies (11 atoms, 36 k-points, bands at 5 k-points): 20 s on 16 vCPUs (Intel Xeon).", "HSE06 single point (11 atoms, 24 k-points): 9 s on 16 vCPUs (Intel Xeon).", "HSE06+SOC single point (11 atoms, 24 k-points): 1.8 min on 32 vCPUs (Intel Xeon).", "Together these used 66 vCPU-minutes."]}}